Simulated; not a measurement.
{"formula": "CsRbAgBr4", "space_group": "Cmcm", "property": "relaxed structure and formation energy", "method": {"name": "r²SCAN+rVV10", "program": "dft"}, "notes": ["A learned potential took the relaxation's first steps, and DFT finished it. No distortion of lower symmetry was looked for, except any that an order of spins or orbitals brings, so the crystal may be unstable against one.", "The hull is built from a list of measured and predicted phases of these elements, in the same method. Most of those were relaxed by a learned potential and then loosely by DFT, which in a few left the potential's cell as it was.", "In our tests the cohesive energies of 22 transition metals missed by 0.4 eV per atom on average, and a compound carries its elements' errors in proportion.", "The states at the Fermi level are averaged over about 0.1 eV.", "A label such as Br1 counts that element's sites, in the structure's order.", "The formation energy is relative to bcc Cs, bcc Rb, fcc Ag and solid Br₂.", "Our list of phases has no other structure of this formula, so none was compared."], "caution": "Some of these results are doubtful; see the notes after them.", "structure": {"cell": {"a": 7.505, "b": 17.411, "c": 7.513}, "sites": [["Cs", "4c", 0, 0.1064, 0.25], ["Rb", "4c", 0, 0.388, 0.25], ["Ag", "4c", 0, 0.7478, 0.25], ["Br", "4c", 0, 0.5884, 0.25], ["Br", "4c", 0, 0.9057, 0.25], ["Br", "8d", 0.25, 0.25, 0]], "relaxed_in": "r²SCAN+rVV10", "before_relaxation": {"source": "a calculated one from the Alexandria database", "space_group": "Cmcm", "cell": {"a": 7.723, "b": 17.68, "c": 7.751}, "sites": [["Cs", "4c", 0, 0.1074, 0.25], ["Rb", "4c", 0, 0.3863, 0.25], ["Ag", "4c", 0, 0.748, 0.25], ["Br", "4c", 0, 0.5911, 0.25], ["Br", "4c", 0, 0.9038, 0.25], ["Br", "8d", 0.25, 0.25, 0]]}}, "values": {"formation_energy_eV_per_atom": -1.32, "energy_above_hull_meV_per_atom": 35, "cohesive_energy_eV_per_atom": 2.85, "band_gap_eV": 0.0, "states_at_fermi_level_per_eV_per_atom": 0.4, "unenhanced_sommerfeld_coefficient_mJ_per_K2_per_mol_of_atoms": 0.95, "density_g_per_cm3": 4.37, "volume_Å3_per_atom": 35.06, "magnetic_order": "none", "dimensions_of_bonding": 3, "is_polar": false, "nearest_neighbours_Å": {"Ag–Br": 2.66, "Rb–Br": 3.49, "Cs–Br": 3.5}, "neighbours": {"Cs": "9 Br at 3.50 to 3.77 Å", "Rb": "9 Br at 3.49 to 3.78 Å", "Ag": "6 Br (4 at 2.66, 1 at 2.75 and 1 at 2.78 Å) [AgBr₆ octahedron]", "Br1": "1 Ag at 2.78 Å, 3 Rb (1 at 3.49 and 2 at 3.78 Å) and 2 Cs at 3.77 Å", "Br2": "1 Ag at 2.75 Å, 3 Cs (1 at 3.50 and 2 at 3.76 Å) and 2 Rb at 3.77 Å", "Br3": "2 Ag at 2.66 Å (180° apart), 2 Rb at 3.58 Å and 2 Cs at 3.65 Å"}, "lowest_mixture_of_other_formulas": [{"formula": "CsAgBr3", "space_group": "Pm-3m", "share_of_atoms": 0.714, "formation_energy_eV_per_atom": -1.103, "structure_is_from": "the Materials Project"}, {"formula": "RbBr", "space_group": "Pm-3m", "share_of_atoms": 0.286, "formation_energy_eV_per_atom": -1.985, "structure_is_from": "the Materials Project"}], "energy_above_that_mixture_meV_per_atom": 35}, "notes_on_the_results": {"notes": ["Through its 6 Br, Ag shares corners with 4 Ag (Ag–Br–Ag 180°). That count leaves out Cs and Rb.", "The RbBr in the mixture lies 3 meV per atom below its usual form, which is in space group Fm-3m (COD 9009737).", "No lower state came from starting with parallel or opposed spins. The first, coarse run had moments, which died in the relaxation.", "By the formula's charges, there are holes on its Ag or its anions, which r²SCAN+rVV10 may spread too far. So the real crystal may have moments or a gap, as most other salts with such holes do in our calculations."], "on_the_method": {"known_error": "On compounds with a large volume per atom in our tests, it missed measured formation enthalpies by 0.06 eV per atom and volumes by 1.7% on average. Its competing phases and elements may have used any of our builds. Put on one zero, their energies agreed within 0.13 meV per atom in nine of ten, but about one magnetic run in fifty ended in another state."}}, "run_times": {"relaxation_and_ground_state": ["The learned potential PET-MAD, first guess at the structure, which DFT may not use (14 atoms): 14 s on 4 vCPUs (Intel Xeon).", "r²SCAN+rVV10 single point, 8 runs (14 atoms): from 6 s (36 k-points, light settings) to 42 s (36 k-points, spin-polarised, light settings) on 4 vCPUs, summing to 4.0 min.", "r²SCAN+rVV10 single point, 6 runs (28 atoms, spin-polarised, light settings): from 12 s to 25 s (both of those: 24 k-points) on 16 vCPUs, summing to 1.8 min.", "r²SCAN+rVV10 relaxation, 3 runs (14 atoms): from 33 s (200 k-points, 3 steps) to 57 s (90 k-points, spin-polarised, 5 steps) on 16 vCPUs (Intel Xeon), summing to 2.3 min.", "r²SCAN+rVV10 single point with band energies (14 atoms, 120 k-points, bands at 96 k-points): 28 s on 16 vCPUs (Intel Xeon).", "Together these used 90 vCPU-minutes."]}}